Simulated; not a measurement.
{"property": "capture of carriers at a defect's level", "host": "diamond", "formula": "C", "space_group": "Fd-3m", "defect": "Sb on a site of C", "symbol": "Sb_C", "level": "(+1/0)", "series": ["Capture at the levels of Sb_C in diamond", "Capture at the (+1/0) level of Sb_C in diamond, alone and with a neighbouring defect", "Capture at the (+1/0) level of defects on a site of C in diamond", "Capture at the (+1/0) level of Sb on a group-IV site, in several hosts"], "method": "Every value is calculated by DFT, and not measured, in our plane-wave PAW DFT code. Each is under its method's name: the screened hybrid HSE06; DD-r²SCAN, which is r²SCAN with a share of 1/ε∞ = 0.173 of unscreened exact exchange; the middle-range hybrid HISS; or plain r²SCAN, whose gap is too narrow. The cell has 216 sites, on r²SCAN's lattice, with a shifted 2×2×2 k-mesh and smooth cutoffs centred on 390 eV (HSE06, DD-r²SCAN, HISS and r²SCAN). Each charge's start came from a search of many sites, shapes and spins in r²SCAN and HSE06. HSE06 relaxed those starts. To find two states that a downhill path joins, one charge's structure is then given the other charge and relaxed. Each method relaxed both states at those spins, and followed each along the line through the minima, with closed shells kept unpolarised. Lower electronic states were searched for at both minima's structures, and not at the other points. The points take a looser SCF tolerance than the default, which moved a test's energy by under 0.2 meV. Where the carrier leaves its orbital on the defect, the difference of the two curves is extended as a straight line. Levels have Kumagai and Oba's correction (Phys. Rev. B 89, 195205), and count from that method's own band edges. Cross-sections follow Alkauskas, Yan and Van de Walle (Phys. Rev. B 90, 075202), on each method's anharmonic curves. All take HSE06's electron–phonon coupling with the bands within 26 meV of the edge, uncorrected for the cell's charge, and a point charge's Sommerfeld factor at HSE06's harmonic mean mass. That analysis is by our own code. There is no spin–orbit coupling, dispersion term, vibrational entropy or narrowing of the gap by vibrations.", "lab_check": {"result": "This kind missed most of the marks that were set before it was compared with measurements. Only its levels passed. The figures are HSE06's, mostly for Si, Ge and GaN, and no gate oxide or silicon nitride was checked.", "levels": "Passed in HSE06 and DD-r²SCAN, and missed in the other two. 55 of 57 were found, and missed by 0.13 eV on average (10% of the gap), and by up to 0.67. DD-r²SCAN's missed by 0.13, HISS's by 0.18 and r²SCAN's by 0.28. Differences within a host missed by 0.14 eV, which is 90% of their mean size, though those over 0.2 eV had the right sign in 93% of pairs. The only three in oxides (Ga₂O₃ and ZnO) were all about 0.4 eV too shallow (34 to 71% of their depth). HSE06's gaps of GaN and AlN are 8% too narrow, and the other hybrids' 5 to 16% too wide. Oxides' gaps may be further off.", "relaxation_energies": "Missed. 20 were too large by 0.17 eV on average (53% of the measured mean), as an offset and not a factor, and the other hybrids' were larger still. In GaN about 0.07 eV of that comes from how the measured ones are defined. Changes within a host were good to 28%, and those over 0.1 eV had the right sign in 96% of pairs. Ten phonon energies were 37% too low, largely as they leave out the ions beyond the cell.", "light": "Missed. All 16 energies were too low, by 0.45 eV on average (17%; DD-r²SCAN's missed by 12% and HISS's by 11%) and by up to 1.3 in ZnO, though changes over 0.2 eV within a host all had the right sign. Ten widths in GaN were within 11% on average, but their order was unreliable.", "cross_sections": "Missed badly. 30 of 44 got a value. The 16 that release under three times their relaxation energy were off by a median factor of 10, and by up to 10⁵. The other 14 were off by a median factor of about 6,000, and by up to 10¹⁰ or more, nearly all too low, as were all 7 at attractive centres.", "barriers": "Missed. The cross-sections' own had a value for only 11, which missed by 0.02 eV on average, or as much as their size. Of the 16 classical barriers on the curves, 8 were under 0.1 eV, and the rest were 0.12 to 2.3 eV. So a high barrier or a small cross-section here doesn't show that the real capture is slow."}, "known_error": "A random sample, of 69 levels of 25 defects, was repeated in HSE06 in a cell about twice as large, at one k-point. In gaps over 2 eV the levels moved by 0.3% of the gap on average, the relaxation energies by 1.5% of their mean and the barriers by 5% of theirs. In narrower gaps those were 1.3%, 7% and 27%, the last mostly in a few cases. Cross-sections typically moved under twofold, but at worst by over 10⁵ (in Ge). By the later, fuller set of those repeats, about one in nine distances between the minima, and one in seven Huang–Rhys factors, moved by 10% or more. Searching 26 crossings in all coordinates changed their barriers by about 20% of their mean, and lowered 5 by over 0.1 eV. In a small cell, VASP's HSE06 repeated 172 sums of the two relaxation energies to 0.3% of their mean in the wider gaps, and to 0.5% in the narrower. In one more it ended in another electronic state, and was 55% higher. A barrier that rests on an extended curve is rough. Searching 47 defects again, with three times the random moves, found a state that was over 0.1 eV lower at 5 of their 154 stable charges (3%), all in oxides.", "definitions": "Q is the mass-weighted distance along the straight line from the higher charge's minimum (x = 0) to the lower's (x = 1). A charge's relaxation energy is its energy at the other's structure above its own minimum. Its phonon energy is from the cell's curvature along Q about that minimum, and its Huang–Rhys factor counts the phonons in its relaxation. A barrier on the curves is the least classical energy at which the two states meet, with the carrier at its band's edge. Tunnelling or a crossing off the line can make a real activation energy far lower, and a repulsive centre's field adds to it. Marcus's is (released − λ)²/4λ, for the mean relaxation energy λ, where the two are within twofold. A capture is inverted if it releases more than the final charge's relaxation energy. Light's energies are vertical ones, between the level and that band's edge. They're given where they lie in the gap and both charges keep the carrier on the defect, and don't show that it glows. A width is at half height, for a Gaussian. It takes one vibration along the line for all those in the cell, and so is narrower than they would give wherever soft and stiff ones both take part. A cross-section is for direct capture by many phonons alone, into one final structure, and is the coefficient over √(3kT/m), with the density-of-states mass. It leaves out capture through excited or hydrogen-like states, other vibrations, Auger capture and light, so a real one can be far larger. The carrier is taken to be in its band, though many oxides trap holes by themselves. A host's atom between the sites, with an empty site beside it, has sometimes just swung aside by about 1 Å, with its bonds whole. A small v is a vacancy.", "notes_with_values_in_HSE06_unless_they_name_another_method": ["Some of these results are doubtful; see the notes after them."], "band_gap_eV": {"HSE06": 5.29, "DD-r²SCAN": 5.59, "HISS": 6.02, "r²SCAN": 4.36}, "level_above_valence_band_eV": {"HSE06": 5.13, "DD-r²SCAN": 5.29, "HISS": 5.81, "r²SCAN": 4.36}, "distance_between_the_minima_u½Å": {"HSE06": 1.12, "DD-r²SCAN": 1.16, "HISS": 1.3, "r²SCAN": 0.6}, "longest_move_of_an_atom_Å": {"HSE06": 0.09, "DD-r²SCAN": 0.09, "HISS": 0.1, "r²SCAN": 0.05}, "states": [{"charge": 1, "net_spin_μB": 0, "structure_in_HSE06": "One Sb lies on a 4-fold site of C, with 4 C at 1.87 Å.", "relaxation_energy_eV": {"HSE06": 0.23, "DD-r²SCAN": 0.25, "HISS": 0.32, "r²SCAN": 0.08}, "phonon_energy_meV": {"HSE06": 39, "DD-r²SCAN": 40, "HISS": 39, "r²SCAN": 43}, "Huang_Rhys_factor": {"HSE06": 5.9, "DD-r²SCAN": 6.4, "HISS": 8.1, "r²SCAN": 1.9}}, {"charge": 0, "net_spin_μB": 1, "structure_in_HSE06": "One Sb lies on a 4-fold site of C, with 7 C at 1.88 to 2.52 Å.", "relaxation_is_a_rough_one_from_an_extended_curve_in": "HISS", "relaxation_energy_eV": {"HSE06": 0.1, "DD-r²SCAN": 0.1, "HISS": 0.16, "r²SCAN": 0.02}, "phonon_energy_meV": {"HSE06": 31, "DD-r²SCAN": 31, "HISS": 33, "r²SCAN": 29}, "Huang_Rhys_factor": {"HSE06": 3.1, "DD-r²SCAN": 3.2, "HISS": 4.7, "r²SCAN": 0.68}}], "electron_capture": {"reaction": "Sb_C(+1) + e⁻ → Sb_C(0)", "centre": "attractive", "energy_released_eV": {"HSE06": 0.16, "DD-r²SCAN": 0.29, "HISS": 0.21, "r²SCAN": 0.0}, "barrier_rests_on_an_extended_curve_in": "HSE06, DD-r²SCAN and HISS", "barrier_on_the_curves_eV": {"HSE06": 0.05, "DD-r²SCAN": "0.1 to 0.4, by where the extension begins", "HISS": 0.01, "r²SCAN": 0.01}, "emitted_light_eV": {"HSE06": 0.07, "DD-r²SCAN": 0.19}, "its_width_at_0_K_eV": {"DD-r²SCAN": 0.07}, "absorbed_light_that_frees_the_carrier_eV": {"HSE06": 0.39, "DD-r²SCAN": 0.54, "HISS": 0.52, "r²SCAN": 0.08}, "doubts_on_the_cross_section": "A value over 8.8e-14 cm² passes what s-wave scattering allows at 300 K, so it only shows that the capture is very fast.", "direct_multiphonon_cross_section_at_300_K_cm²": {"HSE06": 5.9e-13, "HISS": 7.9e-13, "r²SCAN": 1.1e-13}, "its_range_among_the_hybrids_in_decades": 0.1, "in_HSE06": {"coupling_eV_per_u½Å": 0.089, "coupling_taken_at": "Sb_C(0)", "Sommerfeld_factor_at_300_K": 17.0, "coefficient_at_300_K_cm³_per_s": 9.9e-06, "cross_section_cm²": {"150 K": 9.9e-13, "450 K": 4.5e-13}, "its_activation_energy_near_300_K_eV": -0.02}}, "hole_capture": {"reaction": "Sb_C(0) + h⁺ → Sb_C(+1)", "centre": "neutral", "energy_released_eV": {"HSE06": 5.13, "DD-r²SCAN": 5.29, "HISS": 5.81, "r²SCAN": 4.36}, "barrier_rests_on_an_extended_curve_in": "r²SCAN", "barrier_on_the_curves_eV": {"HSE06": "over 2.5", "DD-r²SCAN": "over 2.5", "HISS": "over 2.5", "r²SCAN": "over 2.5"}, "emitted_light_eV": {"HSE06": 4.9, "DD-r²SCAN": 5.04, "HISS": 5.5, "r²SCAN": 4.28}, "its_width_at_0_K_eV": {"HSE06": 0.25, "DD-r²SCAN": 0.27, "HISS": 0.29, "r²SCAN": 0.17}, "absorbed_light_that_frees_the_carrier_eV": {"HSE06": 5.23, "DD-r²SCAN": 5.39}, "doubts_on_the_cross_section": "In HSE06 the capture releases over three times its relaxation energy, where one vibration gives far too little, and other routes usually take over.", "direct_multiphonon_cross_section_at_300_K_cm²": {"HSE06": "under 1e-24", "DD-r²SCAN": "under 1e-24", "HISS": "under 1e-24", "r²SCAN": "under 1e-24"}, "in_HSE06": {"coupling_eV_per_u½Å": 0.023, "coupling_taken_at": "Sb_C(0)", "Sommerfeld_factor_at_300_K": 1.0}}, "agreement_between_methods": {"the_level_lies": {"in the gap's upper half": "HSE06, DD-r²SCAN and HISS", "outside the gap": "r²SCAN"}, "the_lower_barrier_on_the_curves_is": {"the electron's": "HSE06, HISS and r²SCAN"}, "the_electron's_capture_is": {"inverted": "HSE06, DD-r²SCAN and HISS", "not inverted": "r²SCAN"}, "the_hole's_capture_is": {"inverted": "HSE06, DD-r²SCAN, HISS and r²SCAN"}, "range_of_λ_among_the_hybrids_as_percent_of_its_mean": 39}, "atoms_in_HSE06": {"orbital_that_takes_the_carrier": "By Löwdin's projections at x = 0.5 and one k-point, which can make like atoms differ, it has 14% on Sb1 (mostly p), and 18% on the half of the atoms that is furthest from the defect.", "bonds_and_near_distances_that_change_most_Å_from_+1_to_0": ["C9–Sb1 2.607 → 2.523", "C7–Sb1 2.607 → 2.523", "C8–Sb1 2.607 → 2.523", "C1–Sb1 1.872 → 1.910", "C5–C3 1.512 → 1.493", "C6–C2 1.512 → 1.493"], "columns": "atom | place at x = 0, in Å from the defect's middle | move to x = 1, in Å | moments at x = 0 and 1, in μB", "nearest_atoms": ["Sb1 | 0.00 0.00 0.00 | -0.05 0.05 0.05 | 0.00 0.14", "C1 | 1.08 -1.08 -1.08 | -0.03 0.03 0.03 | 0.00 0.01", "C2 | 1.08 1.08 1.08 | 0.05 0.01 0.01 | 0.00 0.04", "C3 | -1.08 1.08 -1.08 | -0.01 0.01 -0.05 | 0.00 0.04", "C4 | -1.08 -1.08 1.08 | -0.01 -0.05 0.01 | 0.00 0.04", "C5 | -1.84 0.02 -1.84 | 0.00 0.00 -0.02 | 0.00 0.01", "C6 | 1.84 0.02 1.84 | 0.02 0.00 0.00 | 0.00 0.01", "C7 | -1.84 1.84 -0.02 | 0.01 -0.01 -0.02 | 0.00 0.03", "C8 | -1.84 -0.02 1.84 | 0.01 -0.02 -0.01 | 0.00 0.03", "C9 | 0.02 1.84 1.84 | 0.02 -0.01 -0.01 | 0.00 0.03"]}, "curves_in_HSE06": {"columns": "x | Q in u½Å | the cell's energy in eV above its own minimum, of Sb_C(+1) | of Sb_C(0). Brackets mark a point that the curve leaves out, as one charge's electrons are changing their state there or before it, and a dash one that wasn't obtained.", "points": ["-3.35 | -3.75 | 2.610 | –", "-2.47 | -2.77 | 1.406 | –", "-1.62 | -1.82 | 0.602 | –", "-0.78 | -0.88 | 0.139 | (0.205)", "0.00 | 0.00 | 0.000 | 0.095", "0.25 | 0.28 | 0.014 | 0.060", "0.50 | 0.56 | 0.057 | 0.030", "0.75 | 0.84 | 0.128 | 0.008", "1.00 | 1.12 | 0.229 | 0.000", "2.06 | 2.31 | 0.985 | 0.202", "2.78 | 3.11 | 1.811 | 0.630", "3.55 | 3.98 | 3.008 | 1.418", "4.34 | 4.86 | 4.581 | 2.614"]}, "host_crystal": {"primitive_cell_Å": ["0.0000 1.7799 -1.7799", "-1.7799 -1.7799 0.0000", "0.0000 1.7799 1.7799"], "supercell_matrix": [[-3, 0, 3], [-3, 0, -3], [-3, -6, -3]], "nearest_image_Å": 10.7, "means_over_directions_in_r²SCAN": {"optical_permittivity": 5.78, "static_permittivity": 5.78}, "masses_of_one_band_and_valley_in_HSE06": {"electron": {"density_of_states": 0.48, "harmonic_mean": 0.37}, "hole": {"density_of_states": 0.61, "harmonic_mean": 0.33}}}, "notes_on_the_results": {"notes_with_values_in_HSE06_unless_they_name_another_method": ["In r²SCAN the level lies outside the gap, so one of the two charges would give up its carrier to a band.", "In r²SCAN the carrier changes its orbital on the defect between the minima. The curves keep to one orbital, so barriers beyond that change are less sure.", "In r²SCAN the carrier's orbital reaches across much of the cell, so its values may depend on the cell's size."]}, "run_times": ["HSE06 relaxation and search for lower electronic states in our DFT code, 3 runs (216 atoms): 18 to 23 s each on one H200.", "HSE06 in our DFT code: both charges' relaxations, the points of both curves, and the searches for lower electronic states (216 atoms): 143 s on one H200.", "HSE06 relaxation of the perfect supercell, and band edges in the primitive cell, in our DFT code (216 atoms): 9 s on one H200.", "HSE06 electron–phonon couplings with the band edges in our DFT code (216 atoms): 102 s on one H200.", "DD-r²SCAN in our DFT code: both charges' relaxations, the points of both curves, and the searches for lower electronic states (216 atoms): 178 s on one H200.", "DD-r²SCAN relaxation of the perfect supercell, and band edges in the primitive cell, in our DFT code (216 atoms): 15 s on one H200.", "HISS in our DFT code: both charges' relaxations, the points of both curves, and the searches for lower electronic states (216 atoms): 209 s on one H200.", "HISS relaxation of the perfect supercell, and band edges in the primitive cell, in our DFT code (216 atoms): 27 s on one H200.", "r²SCAN in our DFT code: both charges' relaxations, the points of both curves, and the searches for lower electronic states (216 atoms): 529 s on 32 vCPUs (AMD EPYC).", "r²SCAN relaxation of the perfect supercell, and band edges in the primitive cell, in our DFT code (216 atoms): 27 s on 32 vCPUs (Intel Xeon)."]}